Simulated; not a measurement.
{"formula": "Pd5Cu2Sn", "space_group": "I4/mmm", "property": "relaxed structure and formation energy", "method": {"name": "r²SCAN", "program": "dft", "known_error": "On alloys and other crystals with few anions or none in our tests, it missed measured formation enthalpies by 0.05 eV per atom and volumes by 1.5% on average. Its competing phases and elements may have used any of our builds. Put on one zero, their energies agreed within 0.13 meV per atom in nine of ten, but about one magnetic run in fifty ended in another state."}, "notes": ["A learned potential took the relaxation's first steps, and DFT finished it. No distortion of lower symmetry was looked for, except any that an order of spins or orbitals brings, so the crystal may be unstable against one.", "The values with spin–orbit coupling rest on a further run, with no atom moved. All the others leave it out.", "The hull is built from a list of measured and predicted phases of these elements, in the same method. Most of those were relaxed by a learned potential and then loosely by DFT, which in a few left the potential's cell as it was.", "In our tests the cohesive energies of 22 transition metals missed by 0.4 eV per atom on average, and a compound carries its elements' errors in proportion.", "The states at the Fermi level are averaged over about 0.1 eV.", "A label such as Pd1 counts that element's sites, in the structure's order.", "The formation energy is relative to fcc Pd (ferromagnetic in r²SCAN, unlike the real metal; the moments lower that metal by about 10 meV per Pd atom), fcc Cu and grey Sn.", "Our list of phases has no other structure of this formula, so none was compared.", "r²SCAN puts grey tin, the reference for Sn, about 0.1 eV per atom too far below white tin, the metal (against the real difference in Mehl et al., arXiv:2010.07168). So a metal's formation energy can be about 0.1 eV too high for each Sn atom, as our fit to measured intermetallics also finds, with a wide scatter. That changes its energy above the hull only where elemental Sn is a competing phase."], "caution": "Some of these results are doubtful; see the notes after them.", "structure": {"cell": {"a": 6.363, "c": 5.864}, "sites": [["Pd", "2a", 0, 0, 0], ["Pd", "8f", 0.25, 0.25, 0.25], ["Cu", "4c", 0, 0.5, 0], ["Sn", "2b", 0, 0, 0.5]], "relaxed_in": "r²SCAN", "before_relaxation": {"source": "a calculated one from the Alexandria database", "space_group": "I4/mmm", "cell": {"a": 6.457, "c": 5.899}, "sites": [["Pd", "2a", 0, 0, 0], ["Pd", "8f", 0.25, 0.25, 0.25], ["Cu", "4c", 0, 0.5, 0], ["Sn", "2b", 0, 0, 0.5]]}}, "values": {"formation_energy_eV_per_atom": -0.245, "energy_above_hull_meV_per_atom": 67, "cohesive_energy_eV_per_atom": 4.19, "band_gap_eV": 0.0, "states_at_fermi_level_per_eV_per_atom": 0.39, "unenhanced_sommerfeld_coefficient_mJ_per_K2_per_mol_of_atoms": 0.91, "density_g_per_cm3": 10.88, "volume_Å3_per_atom": 14.84, "magnetic_order": "none", "formation_energy_with_spin_orbit_eV_per_atom": -0.241, "band_gap_with_spin_orbit_eV": 0.0, "states_at_fermi_level_with_spin_orbit_per_eV_per_atom": 0.39, "dimensions_of_bonding": 3, "is_polar": false, "nearest_neighbours_Å": {"Pd–Cu": 2.69, "Pd–Pd": 2.69, "Pd–Sn": 2.69}, "neighbours": {"Pd1": "8 Pd at 2.69 Å and 2 Sn at 2.93 Å", "Pd2": "4 Pd (2 at 2.69 and 2 at 2.93 Å), 4 Cu at 2.69 Å and 2 Sn at 2.69 Å", "Cu": "8 Pd at 2.69 Å and 2 Cu at 2.93 Å", "Sn": "10 Pd (8 at 2.69 and 2 at 2.93 Å)"}, "shortest_distances_of_other_pairs_Å": {"Cu–Sn": 3.18}, "lowest_mixture_of_other_formulas": [{"formula": "PdCu", "space_group": "Pm-3m", "share_of_atoms": 0.5, "formation_energy_eV_per_atom": -0.124, "structure_is_from": "the Materials Project"}, {"formula": "Pd3Sn", "space_group": "Pm-3m", "share_of_atoms": 0.5, "formation_energy_eV_per_atom": -0.5, "structure_is_from": "the Materials Project"}], "energy_above_that_mixture_meV_per_atom": 67}, "notes_on_the_results": {"notes": ["In a separate calculation of its elastic constants at 0 K, a strain lowered the structure's energy, so it came out mechanically unstable. These values are for it undistorted.", "No lower state came from starting with parallel spins."]}, "run_times": {"relaxation_and_ground_state": ["The learned potential PET-MAD, first guess at the structure, which DFT may not use (8 atoms): 10 s on 4 vCPUs (Intel Xeon).", "r²SCAN single point, 5 runs (8 atoms): from 7 s to 15 s (both of those: 256 k-points, spin-polarised, light settings) on 4 vCPUs (AMD EPYC), summing to 53 s.", "r²SCAN relaxation (8 atoms, 7×7×7 k-mesh, 6 steps): 21 s on 4 vCPUs (AMD EPYC).", "r²SCAN single point with band energies (8 atoms, 360 k-points, bands at 163 k-points): 14 s on 4 vCPUs (AMD EPYC).", "r²SCAN single point with density of states (8 atoms, 192 k-points, 1,536-point k-mesh for the density of states): 17 s on 4 vCPUs (AMD EPYC).", "r²SCAN+SOC single point with density of states (8 atoms, 192 k-points, 1,536-point k-mesh for the density of states): 18 s on 16 vCPUs (AMD EPYC).", "Together these used 12 vCPU-minutes."]}}